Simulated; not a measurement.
{"formula": "Ca2Ni2Ir", "space_group": "C2/c", "property": "relaxed structure and formation energy", "method": {"name": "r²SCAN", "program": "dft", "known_error": "On alloys and other crystals with few anions or none in our tests, it missed measured formation enthalpies by 0.05 eV per atom and volumes by 1.5% on average. Its competing phases and elements may have used any of our builds. Put on one zero, their energies agreed within 0.13 meV per atom in nine of ten, but about one magnetic run in fifty ended in another state."}, "notes": ["A learned potential took the relaxation's first steps, and DFT finished it. No distortion of lower symmetry was looked for, except any that an order of spins or orbitals brings, so the crystal may be unstable against one.", "The values with spin–orbit coupling rest on a further run, with no atom moved. All the others leave it out.", "The hull is built from a list of measured and predicted phases of these elements, in the same method. Most of those were relaxed by a learned potential and then loosely by DFT, which in a few left the potential's cell as it was.", "In our tests the cohesive energies of 22 transition metals missed by 0.4 eV per atom on average, and a compound carries its elements' errors in proportion.", "The states at the Fermi level are averaged over about 0.1 eV.", "The formation energy is relative to fcc Ca, ferromagnetic fcc Ni and fcc Ir.", "Our list of phases has no other structure of this formula, so none was compared."], "values": {"formation_energy_eV_per_atom": -0.232, "energy_above_hull_meV_per_atom": 69, "cohesive_energy_eV_per_atom": 4.35, "band_gap_eV": 0.0, "states_at_fermi_level_per_eV_per_atom": 0.6, "unenhanced_sommerfeld_coefficient_mJ_per_K2_per_mol_of_atoms": 1.41, "density_g_per_cm3": 6.85, "volume_Å3_per_atom": 18.9, "magnetic_order": "none", "formation_energy_with_spin_orbit_eV_per_atom": -0.229, "band_gap_with_spin_orbit_eV": 0.0, "states_at_fermi_level_with_spin_orbit_per_eV_per_atom": 0.6, "dimensions_of_bonding": 3, "is_polar": false, "nearest_neighbours_Å": {"Ni–Ir": 2.4, "Ca–Ni": 2.87}, "neighbours": {"Ca": "6 Ni at 2.87 to 3.20 Å, 3 Ir (1 at 3.03, 1 at 3.12 and 1 at 3.23 Å) and 5 Ca at 3.33 to 3.62 Å", "Ni": "2 Ir at 2.40 and 2.42 Å, 2 Ni at 2.41 and 2.78 Å and 6 Ca at 2.87 to 3.20 Å", "Ir": "4 Ni (2 at 2.40 and 2 at 2.42 Å) and 6 Ca (2 at 3.03, 2 at 3.12 and 2 at 3.23 Å)"}, "lowest_mixture_of_other_formulas": [{"formula": "Ca2Ni3Ir", "space_group": "R-3m", "share_of_atoms": 0.72, "formation_energy_eV_per_atom": -0.276, "structure_is_from": "Alexandria"}, {"formula": "Ca3Ir", "space_group": "Pnma", "share_of_atoms": 0.16, "formation_energy_eV_per_atom": -0.327, "structure_is_from": "Alexandria"}, {"formula": "CaNiIr", "space_group": "P4_122", "share_of_atoms": 0.12, "formation_energy_eV_per_atom": -0.416, "structure_is_from": "our own calculations"}], "energy_above_that_mixture_meV_per_atom": 69}, "structure": {"cell": {"a": 8.856, "b": 5.405, "c": 8.044, "beta": 100.92}, "sites": [["Ca", "8f", 0.1525, 0.1138, 0.1563], ["Ni", "8f", 0.1161, 0.3828, 0.5016], ["Ir", "4e", 0, 0.6022, 0.25]], "relaxed_in": "r²SCAN", "before_relaxation": {"source": "a calculated one from the Alexandria database", "space_group": "C2/c", "cell": {"a": 8.915, "b": 5.424, "c": 8.119, "beta": 101.31}, "sites": [["Ca", "8f", 0.1519, 0.1178, 0.1561], ["Ni", "8f", 0.1186, 0.3817, 0.5013], ["Ir", "4e", 0, 0.6088, 0.25]]}}, "notes_on_the_results": {"notes": ["No lower state came from starting with parallel or opposed spins."]}, "run_times": {"relaxation_and_ground_state": ["The learned potential PET-OMat, first guess at the structure, which DFT may not use (10 atoms): 9 s on 4 vCPUs (AMD EPYC).", "r²SCAN single point, 2 runs (10 atoms): 12 s (192 k-points, light settings) and 19 s (63 k-points, spin-polarised) on 4 vCPUs (AMD EPYC).", "r²SCAN single point, 9 runs: from 9 s (10 atoms, 192 k-points, spin-polarised, light settings) to 21 s (20 atoms, 96 k-points, spin-polarised, light settings) on 16 vCPUs (AMD EPYC), summing to 2.2 min.", "r²SCAN relaxation (10 atoms, 196 k-points, 6 steps): 14 s on 16 vCPUs (AMD EPYC).", "r²SCAN single point with band energies (10 atoms, 256 k-points, bands at 320 k-points): 17 s on 16 vCPUs (AMD EPYC).", "r²SCAN single point with density of states (10 atoms, 108 k-points, 864-point k-mesh for the density of states): 10 s on 16 vCPUs (AMD EPYC).", "r²SCAN+SOC single point with density of states (10 atoms, 108 k-points, 864-point k-mesh for the density of states): 48 s on 16 vCPUs (AMD EPYC).", "Together these used 61 vCPU-minutes."]}}